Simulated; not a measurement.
{"formula": "K2PbF6", "space_group": "P-3m1", "property": "electric field gradients and quadrupole couplings", "method": {"name": "r²SCAN", "program": "dft", "known_error": "In our tests on 74 crystals, 83 quadrupole couplings of various elements lay typically 10% from the measured ones, and within 25% four times in five, though small ones can be far off."}, "notes": ["The gradients are for atoms at rest. Vzz is the tensor's principal value of largest size. A coupling is the size of eQVzz/h, for the isotope's tabulated quadrupole moment Q (Stone, IAEA, INDC(NDS)-0833, 2021).", "Spin–orbit coupling is left out, which can move the gradients at and beside Pb. In our tests it moved some heavy elements' by next to nothing, and Bi's in Bi₂Se₃ by over half.", "We haven't compared a gradient at Pb with measurement, so the known error doesn't cover it.", "The remaining notes are on the crystal's structure and ground state.", "The gap of a halide in r²SCAN is typically 25 to 35% too narrow, by our tests."], "structure": {"cell": {"a": 6.019, "c": 4.565}, "sites": [["K", "2d", "1/3", "2/3", 0.2906], ["Pb", "1a", 0, 0, 0], ["F", "6i", 0.1692, 0.8308, 0.7608]], "relaxed_in": "r²SCAN", "starting_structure": "a calculated one, made by putting other elements into a structure from the Materials Project or the Crystallography Open Database and relaxing it with the learned potential PET-OMat"}, "values": {"sites": {"K": {"Vzz_1e21_V_per_m2": -1.16, "asymmetry": 0.0, "Vzz_axis": "along c", "isotope": "39K", "quadrupole_coupling_size_MHz": 1.69, "highest_NQR_line_MHz": 0.844}, "Pb": {"Vzz_1e21_V_per_m2": 11.9, "asymmetry": 0.0}, "F": {"Vzz_1e21_V_per_m2": 13.0, "asymmetry": 0.07}}}, "ground_state": {"method": "r²SCAN", "program": "dft", "energy_above_hull_meV_per_atom": 0, "magnetic_order": "none"}, "run_times": {"this_property": ["r²SCAN single point with electric field gradients (9 atoms, 252 k-points): 4 s on 4 vCPUs (AMD EPYC)."]}}